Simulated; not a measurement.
{"formula": "MgTi2O5", "space_group": "Cmcm", "property": "refractive index and optical absorption", "method": {"name": "r²SCAN by independent particles, moved to HSE06's gap, without excitons, local fields, phonons or spin–orbit coupling", "program": "dft", "known_error": "In our tests on 54 crystals with direct gaps over 1.2 eV, it missed the refractive index measured below the gap by 3% on average, while Abbe numbers were about a quarter too high, and absorption near the edge was often only half the measured."}, "notes": ["The onsets share the error of HSE06's gap. In our tests on 35 oxides of early transition metals to which it gave over 4 eV, HSE06's gap was always wider than the measured one, mostly an edge of absorption, by 1.0 eV on average.", "The remaining notes are on the crystal's structure and ground state.", "In a wide-gap oxide of Ti, V, Nb, Ta, Mo or W, the gap in r²SCAN is typically 0 to 15% below the measured edge of absorption, by our tests."], "structure": {"cell": {"a": 3.728, "b": 9.724, "c": 10.015}, "sites": [["Mg", "4c", 0, 0.196, 0.25], ["Ti", "8f", 0, 0.1328, 0.5672], ["O", "4c", 0, 0.7833, 0.25], ["O", "8f", 0, 0.0465, 0.113], ["O", "8f", 0, 0.3137, 0.0623]], "relaxed_in": "r²SCAN", "starting_structure": "a calculated one from the Materials Project"}, "values": {"refractive_index_at_long_wavelengths": 2.09, "electronic_permittivity": 4.37, "refractive_index_at_589_nm": 2.15, "refractive_index_at_589_nm_by_polarisation": {"along a": 2.16, "along b": 2.2, "along c": 2.1}, "birefringence_at_long_wavelengths": 0.094, "birefringence_at_589_nm": 0.1, "abbe_number": 25, "onset_of_direct_absorption_at_1_per_μm_eV": 4.62, "onset_above_band_gap_eV": 0.14, "onset_of_direct_absorption_at_10_per_μm_eV": 4.96, "direct_absorption_at_589_nm_per_μm": 0, "efficiency_of_an_ideal_solar_cell_0.5_μm_thick_by_direct_absorption_percent": 0.0}, "measured": ["Measured: refractive index 2.23 (at 589 nm, greatest principal value).", "Measured: refractive index 2.19 (at 589 nm, middle principal value).", "Measured: refractive index 2.11 (at 589 nm, least principal value)."], "ground_state": {"method": "r²SCAN", "program": "dft", "energy_above_hull_meV_per_atom": 0, "magnetic_order": "none"}, "notes_on_the_results": {"notes": ["Every transition is moved up by 1.23 eV, which makes the least direct gap 4.54 eV, as in HSE06. The band gap in HSE06 is 4.48 eV, and without phonons nothing is absorbed between the two.", "The transition across r²SCAN's least direct gap, at Γ, is forbidden or nearly so: its Kane energy 2|p|²/m is under 0.01 eV. The first transition at that point whose mean Kane energy is 1 eV or more lies 0.68 eV higher.", "Some polarisation reaches 1 per μm at 4.59 eV, and at 4.99 eV all of them do, a spread of 0.40 eV. By axis, it is first reached at 4.59 eV along a, 4.99 eV along b and 4.75 eV along c.", "Up to 12 eV, the mean ε₂, smoothed, has peaks of 7.5 at 6.1 eV, 6.6 at 8.4 eV and 2.2 at 11.2 eV."]}, "run_times": {"this_property": ["HSE06 single point with band energies (16 atoms, 30 k-points, bands at 3 k-points): 68 s on 16 vCPUs (Intel Xeon).", "r²SCAN single point with independent-particle optics, 2 runs (16 atoms, 96 k-points): 32 s (1 k-point for the optics, 44 empty bands) and 3.4 min (63 empty bands) on 4 vCPUs (Intel Xeon).", "Together these used 34 vCPU-minutes."]}}